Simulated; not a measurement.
{"formula": "TiW3B4", "space_group": "Pmm2", "property": "relaxed structure and formation energy", "method": {"name": "r²SCAN", "program": "our DFT code", "known_error": "On alloys and other crystals with few anions or none in our tests, it missed measured formation enthalpies by 0.05 eV per atom and volumes by 1.5% on average. Its competing phases and elements may have used one too. Put on one zero, their energies agreed within 0.13 meV per atom in nine of ten, but about one magnetic run in fifty ended in another state."}, "notes": ["A learned potential took the relaxation's first steps, and DFT finished it. No distortion of lower symmetry was looked for, except any that an order of spins or orbitals brings, so the crystal may be unstable against one.", "The values with spin–orbit coupling rest on a further run, with no atom moved. All the others leave it out. In our tests on six compounds, our DFT code and VASP differed by 0.01 eV per atom on average in the coupling's effect on the formation energy.", "The hull is built from a list of measured and predicted phases of these elements, in the same method. Most of those were relaxed by a learned potential and then loosely by DFT, which in a few left the potential's cell as it was.", "In our tests the cohesive energies of 22 transition metals missed by 0.4 eV per atom on average, and a compound carries its elements' errors in proportion.", "The states at the Fermi level are averaged over about 0.1 eV.", "A label such as W1 counts that element's sites, in the structure's order.", "The formation energy is relative to ω-Ti (lower in r²SCAN than its usual form), bcc W and α-rhombohedral B.", "Our list of phases has no other structure of this formula, so none was compared."], "values": {"formation_energy_eV_per_atom": -0.603, "energy_above_hull_meV_per_atom": 10, "cohesive_energy_eV_per_atom": 7.27, "band_gap_eV": 0.0, "states_at_fermi_level_per_eV_per_atom": 0.34, "unenhanced_sommerfeld_coefficient_mJ_per_K2_per_mol_of_atoms": 0.81, "density_g_per_cm3": 12.97, "volume_Å3_per_atom": 10.29, "magnetic_order": "none", "formation_energy_with_spin_orbit_eV_per_atom": -0.585, "band_gap_with_spin_orbit_eV": 0.0, "states_at_fermi_level_with_spin_orbit_per_eV_per_atom": 0.34, "dimensions_of_bonding": 3, "is_polar": true, "nearest_neighbours_Å": {"B–B": 1.84, "Ti–B": 2.32, "W–B": 2.32}, "neighbours": {"Ti": "7 B (4 at 2.32, 2 at 2.33 and 1 at 2.45 Å), 6 W (4 at 2.83 and 2 at 2.87 Å) and 4 Ti (2 at 3.08 and 2 at 3.18 Å)", "W1": "7 B (4 at 2.33, 2 at 2.38 and 1 at 2.48 Å) and 10 W at 2.82 to 3.18 Å", "W2": "7 B (4 at 2.33, 2 at 2.36 and 1 at 2.47 Å), 8 W (4 at 2.82, 2 at 3.08 and 2 at 3.18 Å) and 2 Ti at 2.87 Å", "W3": "7 B (4 at 2.32, 2 at 2.35 and 1 at 2.45 Å), 4 Ti at 2.83 Å and 6 W (2 at 2.90, 2 at 3.08 and 2 at 3.18 Å)", "B1": "2 B at 1.87 Å (111° apart), 6 W (4 at 2.32 and 2 at 2.38 Å) and 1 Ti at 2.45 Å", "B2": "2 B at 1.84 Å (113° apart), 2 Ti at 2.33 Å and 5 W (4 at 2.33 and 1 at 2.48 Å)", "B3": "2 B at 1.87 Å (111° apart) and 7 W (4 at 2.33, 2 at 2.35 and 1 at 2.47 Å)", "B4": "2 B at 1.84 Å (113° apart), 4 Ti at 2.32 Å and 3 W (2 at 2.36 and 1 at 2.45 Å)"}, "lowest_mixture_of_other_formulas": [{"formula": "TiB2", "space_group": "P6/mmm", "share_of_atoms": 0.375, "formation_energy_eV_per_atom": -1.115, "structure_is_from": "the Materials Project"}, {"formula": "W2B", "space_group": "I4/mcm", "share_of_atoms": 0.375, "formation_energy_eV_per_atom": -0.266, "structure_is_from": "the Materials Project"}, {"formula": "WB", "space_group": "I4_1/amd", "share_of_atoms": 0.25, "formation_energy_eV_per_atom": -0.379, "structure_is_from": "the Materials Project"}], "energy_above_that_mixture_meV_per_atom": 10}, "structure": {"cell": {"a": 3.082, "b": 3.18, "c": 8.397}, "sites": [["Ti", "1a", 0, 0, 0], ["W", "1b", 0, 0.5, 0.4974], ["W", "1c", 0.5, 0, 0.2889], ["W", "1d", 0.5, 0.5, 0.7898], ["B", "1a", 0, 0, 0.7084], ["B", "1b", 0, 0.5, 0.2022], ["B", "1c", 0.5, 0, 0.5832], ["B", "1d", 0.5, 0.5, 0.0817]], "relaxed_in": "r²SCAN", "before_relaxation": {"source": "a calculated one, made by putting other elements into a structure from the Materials Project or the Crystallography Open Database and relaxing it with the learned potential PET-OMat", "space_group": "Pmm2", "cell": {"a": 3.096, "b": 3.193, "c": 8.43}, "sites": [["Ti", "1a", 0, 0, 0], ["W", "1b", 0, 0.5, 0.4993], ["W", "1c", 0.5, 0, 0.2896], ["W", "1d", 0.5, 0.5, 0.7923], ["B", "1a", 0, 0, 0.7094], ["B", "1b", 0, 0.5, 0.2033], ["B", "1c", 0.5, 0, 0.585], ["B", "1d", 0.5, 0.5, 0.0833]]}}, "notes_on_the_results": {"notes": ["No lower state came from starting with parallel or opposed spins."]}, "run_times": {"relaxation_and_ground_state": ["The learned potential PET-MAD, first guess at the structure, which DFT may not use (8 atoms): 17 s on 4 vCPUs (AMD EPYC).", "Our DFT code, r²SCAN single point, 13 runs: from 6 s (8 atoms, 384 k-points, light settings) to 36 s (16 atoms, 192 k-points, spin-polarised, light settings) on 4 vCPUs, summing to 3.7 min.", "Our DFT code, r²SCAN relaxation, 2 runs (8 atoms): 30 s (432 k-points, 6 steps) and 59 s (1,040 k-points, 5 steps) on 4 vCPUs (Intel Xeon Platinum 8488C).", "Our DFT code, r²SCAN single point with band energies (8 atoms, 528 k-points, bands at 440 k-points): 7 s on 16 vCPUs (AMD EPYC).", "Our DFT code, r²SCAN single point with density of states (8 atoms, 324 k-points, 2,592-point k-mesh for the density of states): 11 s on 4 vCPUs (Intel Xeon 6975P-C).", "Our DFT code, r²SCAN+SOC single point with density of states (8 atoms, 324 k-points, 2,592-point k-mesh for the density of states): 2.0 min on 4 vCPUs (Intel Xeon 6975P-C).", "Together these used 33 vCPU-minutes."]}}